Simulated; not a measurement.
{"formula": "C12H28N4O2P2", "space_group": "P-1", "property": "orbital make-up of the electronic states", "method": {"name": "r²SCAN+rVV10, with Löwdin's projections of the states", "program": "our DFT code", "known_error": "In our tests on 61 crystals, our DFT code and VASP agreed within 0.05 eV on a centre and 1 point on a share nine times in ten, but another choice of orbitals often changes a share by 10 to 60% of itself, and typically moves a centre by 0.1 eV, or by 0.3 for an early metal's d and 0.7 for a metal's p."}, "notes": ["Our DFT code projects the states on free atoms' orbitals, made orthogonal by Löwdin's method, and our own script averages over energy, so counts and shares are approximate.", "A shell's centre is the mean energy of the middle 80% of its filled states, over all its element's atoms, and its marks are the means around their 10% and 90% points. Its count includes its share of the bonds, so a formally empty shell has one too.", "Energies are from the valence-band top, and states are counted down to −12 eV. A shell may have gaps between its marks, so its centre is a mean and needn't be a level. Weight in a distant band can pull a mark far out, and the centre too.", "The shares of the highest filled and the lowest empty state are means over any states that are degenerate with them. Those within 0.3 eV can differ, since a flatter band nearby can outweigh that state.", "The rest of the states lies in shells that aren't named, such as most elements' outer s, or in no orbital, as between the atoms.", "The remaining notes are on the crystal's structure and ground state.", "In a crystal of molecules, the gap in r²SCAN+rVV10 was typically 35 to 45% narrower than by G₀W₀ in our tests."], "caution": "Some of these results are doubtful; see the notes after them.", "values": {"filled_shells": {"C 2p": {"electrons_per_atom": 3.1, "centre_eV": -5.17, "lower_mark_eV": -8.1, "upper_mark_eV": -2.5}, "H 1s": {"electrons_per_atom": 0.7, "centre_eV": -5.3, "lower_mark_eV": -9.3, "upper_mark_eV": -2.4}, "P 3p": {"electrons_per_atom": 1.6, "centre_eV": -5.98, "lower_mark_eV": -10.4, "upper_mark_eV": -2.6}, "O 2p": {"electrons_per_atom": 5.0, "centre_eV": -2.5, "lower_mark_eV": -5.2, "upper_mark_eV": -1.2}, "N 2p": {"electrons_per_atom": 3.5, "centre_eV": -3.93, "lower_mark_eV": -8.1, "upper_mark_eV": -0.3}}, "shares_within_0.3_eV_of_the_valence_band_top_percent": {"N 2p": 61, "H 1s": 16, "C 2p": 10, "O 2p": 7, "P 3p": 2, "the rest": 4}, "shares_within_0.3_eV_of_the_conduction_band_bottom_percent": {"C 2p": 91, "O 2p": 1, "H 1s": 1, "N 2p": 1, "P 3p": 1, "the rest": 6}, "shares_of_the_highest_filled_state_percent": {"N 2p": 58, "H 1s": 14, "C 2p": 13, "O 2p": 10, "P 3p": 2, "the rest": 3}, "shares_of_the_lowest_empty_state_percent": {"C 2p": 90, "H 1s": 1, "O 2p": 1, "P 3p": 1, "the rest": 7}}, "structure": {"cell": {"a": 6.137, "b": 8.088, "c": 8.578, "alpha": 74.47, "beta": 84.43, "gamma": 82.7}, "sites": [["C", "2i", 0.0559, 0.412, 0.0285], ["C", "2i", 0.0924, 0.9687, 0.2877], ["C", "2i", 0.131, 0.3125, 0.9281], ["C", "2i", 0.2689, 0.3846, 0.4778], ["C", "2i", 0.3853, 0.5429, 0.2042], ["C", "2i", 0.4461, 0.0876, 0.2502], ["H", "2i", 0.083, 0.998, 0.6884], ["H", "2i", 0.118, 0.9244, 0.176], ["H", "2i", 0.1136, 0.3571, 0.7986], ["H", "2i", 0.1507, 0.8632, 0.3893], ["H", "2i", 0.1447, 0.3033, 0.5458], ["H", "2i", 0.2115, 0.1836, 0.9741], ["H", "2i", 0.2581, 0.4994, 0.5235], ["H", "2i", 0.3499, 0.5733, 0.0771], ["H", "2i", 0.375, 0.6643, 0.2396], ["H", "2i", 0.4328, 0.3134, 0.4972], ["H", "2i", 0.4963, 0.0529, 0.1352], ["H", "2i", 0.4468, 0.5204, 0.7812], ["H", "2i", 0.5084, -0.0198, 0.3488], ["H", "2i", 0.5262, 0.2001, 0.2509], ["P", "2i", 0.0739, 0.3139, 0.2445], ["O", "2i", 0.1499, 0.6994, 0.6725], ["N", "2i", 0.2088, 0.1182, 0.2745], ["N", "2i", 0.2268, 0.4344, 0.306]], "relaxed_in": "r²SCAN+rVV10", "starting_structure": "a measured one from the Crystallography Open Database"}, "ground_state": {"method": "r²SCAN+rVV10", "program": "our DFT code", "energy_above_hull_meV_per_atom": 160, "magnetic_order": "none"}, "notes_on_the_results": {"notes": ["What a shell has below the lowest energy that is counted, as in the 2s bands of N, O and F, is left out, so its count can be short. That limit may run through a band here, so the marks and centres of P 3p may depend on it.", "The remaining notes are on the crystal's structure and ground state.", "Its volume ends 8% smaller than in the measured structure from which it began. The calculation leaves out thermal and zero-point expansion."]}, "run_times": {"this_property": ["Our DFT code, r²SCAN+rVV10 single point with density of states (48 atoms, 48 k-points, 441-point k-mesh for the density of states): 64 s on 16 vCPUs (AMD EPYC)."]}}